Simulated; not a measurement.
{"fragment": "Al(CH3)Cl2", "formula": "AlCH3Cl2", "face": "IrAl(110)", "about": "Part of a network of reactions for the thermal atomic layer deposition of IrAl on itself. The slab was cut from the crystal at rev-vdW-DF2's lattice (a = 3.006 Å), and is 6.5 Å thick, with its lowest 50% of atoms held and Al and Ir outermost. In rev-vdW-DF2 it had the lowest surface energy, by only 1 to 3%, of 8 endings of 5 low-index faces that aren't polar, each in its smallest cell, at chemical potentials midway between those of the film's equilibria with its two neighbouring solids. In rev-vdW-DF2's tests of this slab with Cl, CO and an adatom, a finer k-mesh than the energies' moved an energy of adsorption by up to 0.04 eV (2.2%), a wider cell (where the site was the same) by 0.02 eV (1.0%), and more held layers by 0.08 eV (4.1%), where the percentages are of those energies' mean size.", "method": "Plane-wave PAW DFT. rev-vdW-DF2 made the structures and vibrations, from starts that learned potentials proposed, and r²SCAN+rVV10, optB88-vdW and RPBE are single points on those structures. optB88-vdW is close kin to rev-vdW-DF2, so their agreement shows little, and RPBE has no dispersion, so it binds large fragments too weakly. A star marks what is adsorbed. Each fragment is alone in its cell on a clean face, where a film that grows is crowded and rough. Energies are electronic, with no zero-point energy unless they say so. The slab is Al32Ir32, with its lowest 32 atoms held, in a cell of 1.02 nm² by 25 Å, with a dipole correction. Its k-mesh is 2×2 shifted for structures and 3×3 for energies, which are extrapolated from a Gaussian smearing of 0.2 eV. Each energy had a search for lower electronic states. rev-vdW-DF2's also tested for a magnet, and the other methods have spin only where it found one. Free molecules and solids were relaxed in rev-vdW-DF2 too, in cells and meshes of their own, and each method has one cutoff for them and the slab. Atoms count as bonded within 1.22 times the sum of their covalent radii plus 0.1 Å, and hollows of different stacking aren't told apart. Wavenumbers are with the slab held still, so by the reduced mass the stretch of a bond to one of its atoms is too low, by up to about half where that atom is much the lighter.", "search": "The learned potential PET-MAD relaxed 112 starts, which were made by docking it at random sites. It then tried 64 changes to the lowest. Another learned potential relaxed 144 more starts. DFT relaxed 5 of the proposed structures.", "known_errors": ["Against 9 binding energies of H, O and small molecules on Ru, Rh and Ir, derived from measurements, the mean absolute error was 0.33 eV (29% of the mean size) in rev-vdW-DF2, 0.49 (43%) in r²SCAN+rVV10, 0.33 (29%) in optB88-vdW and 0.29 (25%) in RPBE. In rev-vdW-DF2, all of them were too strong. RPBE's error is mostly that of NH₃ and two alkanes, which it binds too weakly or not at all. In rev-vdW-DF2, 7 differences between them of over 0.2 eV (0.61 on average) were 25% off, and 100% had the right sign. So rev-vdW-DF2 missed our pass mark (0.2 eV and 25%, with differences under 50% off and 85% right in sign). Trends between faces are barely tested. No measured case had a halogen, a precursor or a large ligand, or was on Mo or a compound.", "In all 26 whole reactions that were checked against tabulated enthalpies (of metal halides, carbonyls and RuO₄), all four methods put the way from the gaseous precursor to the film too far uphill, by a mean 1.6 to 1.9 eV a molecule (47% to 57% of the mean size). Their spread doesn't show this error, and how it's shared among the steps is unknown.", "A random 75 early fragments were searched again, about three times as hard and from another seed. In rev-vdW-DF2 that found a state over 0.1 eV lower (3% of a mean formation energy) in 6 of them, by at most 0.8 eV. The larger ones among them had had about 50 to 65 starts on PET-MAD, where later ones have 112."], "first_starts_that_became_something_else_on_PET-MAD": {"Al(CH3)Cl* + Cl*": 6, "Al(CH3)* + 2 Cl*": 1}, "adsorption_energy_eV": {"reaction": "Al(CH3)Cl2(g) → Al(CH3)Cl2*", "rev-vdW-DF2": -1.94, "r²SCAN+rVV10": -2.15, "optB88-vdW": -1.94, "RPBE": -0.93, "range": "1.22 eV, 70% of their mean size (0.21 eV without RPBE)", "signs": "agree"}, "formation_energy_eV": {"reaction": "Al(solid) + CH4(g) + 2 HCl(g) → Al(CH3)Cl2* + 1.5 H2(g)", "rev-vdW-DF2": -3.47, "r²SCAN+rVV10": -3.7, "optB88-vdW": -3.72, "RPBE": -2.35, "range": "1.37 eV, 41% of their mean size (0.25 eV without RPBE)", "signs": "agree"}, "desorption": {"about": "Whole, by detailed balance with an ideal gas, assuming that every collision sticks with no barrier, on 15 sites a nm². It may react sooner. The adsorbate's atoms vibrate harmonically on a rigid slab, with imaginary modes and those under 50 cm⁻¹ raised to that, which understates the entropy of what is loosely bound.", "°C": [200, 300, 400], "rev-vdW-DF2_zero_point_change_on_adsorbing_eV": 0.01, "free_energy_of_adsorption_at_10_Pa_eV": {"rev-vdW-DF2": [-0.61, -0.34, -0.08], "r²SCAN+rVV10": [-0.82, -0.55, -0.29], "optB88-vdW": [-0.61, -0.34, -0.08], "RPBE": [0.41, 0.67, 0.93]}, "log10_rate_constant_per_s": {"rev-vdW-DF2": [-2.6, 0.8, 3.2], "r²SCAN+rVV10": [-4.8, -1.0, 1.6], "optB88-vdW": [-2.6, 0.8, 3.2], "RPBE": [8.2, 9.7, 10.8], "range": [13.0, 10.7, 9.2], "range_without_RPBE": [2.2, 1.8, 1.6]}}, "in_rev-vdW-DF2": {"bonded": "Al to 1 Al and 1 Ir; Cl to 1 Ir; Cl to 1 Al", "bonds_to_the_slab_Å": {"Al1–Ir(s)": [2.47], "Al1–Al(s)": [3.03], "Cl6–Ir(s)": [2.54], "Cl7–Al(s)": [2.44]}, "own_bonds_Å": {"Al1–C2": 1.95, "C2–H3": 1.1, "C2–H4": 1.1, "C2–H5": 1.1, "Al1–Cl6": 2.35, "Al1–Cl7": 2.31}, "bader_charge_e": -0.01, "bader_charges_e": {"Al1": 2.19, "C2": -0.71, "H3": 0.01, "H4": 0.01, "H5": 0.0, "Cl6": -0.67, "Cl7": -0.85}, "work_function_eV": {"clean": 5.22, "with_it": 5.29}, "d_band_centre_of_the_bonded_atoms_when_clean_eV": -1.69, "largest_move_of_a_slab_atom_Å": 0.23, "wavenumbers_cm-1": "53 58 67 102 116 137 150 163 188 251 283 325 635 654 659 1169 1395 1399 2928 3006 3015", "poses_and_their_eV_above_it_on_the_structures_mesh": [["Al to 1 Al and 1 Ir; Cl to 1 Ir; Cl to 1 Al", 0.0], ["Al to 1 Al and 1 Ir; Cl to 1 Al; Cl to 1 Ir", 0.0], ["Al to 1 Al and 1 Ir; Cl to 1 Ir; Cl to 1 Al and 1 Ir", 0.09], ["Al to 2 Al and 2 Ir; C to 1 Ir; Cl to 1 Al", 0.11]], "structure_Å": "Al1 0.00 0.00 2.22; C2 -1.15 -0.31 3.77; H3 -0.67 0.00 4.71; H4 -1.40 -1.39 3.84; H5 -2.09 0.24 3.67; Cl6 0.70 2.24 2.27; Cl7 2.13 -0.78 2.64; Al(s) 2.22 -0.52 0.22; Ir(s) -0.42 -0.44 -0.17; Ir(s) 1.36 1.97 -0.16"}, "run_times": ["a search for a fragment's poses with the learned potential PET-MAD (71 atoms): 392 s on 16 vCPUs (Intel Xeon).", "relaxations with a learned potential, and not DFT (71 atoms): 13 s on one shared H100.", "rev-vdW-DF2 relaxation of a slab, 6 runs (64 to 71 atoms): 18 to 262 s each on 16 vCPUs (AMD EPYC, Intel Xeon).", "rev-vdW-DF2 single point on a slab, with a search for lower electronic states, 4 runs (64 to 71 atoms): 13 to 524 s each on 16 vCPUs (AMD EPYC, Intel Xeon).", "r²SCAN+rVV10 single point on a slab, with a search for lower electronic states, 2 runs (64 to 71 atoms): 79 to 82 s each on 16 vCPUs (AMD EPYC).", "optB88-vdW single point on a slab, with a search for lower electronic states, 2 runs (64 to 71 atoms): 30 to 37 s each on 16 vCPUs (AMD EPYC).", "RPBE single point on a slab, with a search for lower electronic states, 2 runs (64 to 71 atoms): 19 to 87 s each on 16 vCPUs (AMD EPYC, Intel Xeon).", "rev-vdW-DF2 force constants of an adsorbate by finite differences in the DFT code, 2 runs (71 atoms): 210 to 783 s each on 16 vCPUs (AMD EPYC, Intel Xeon)."]}